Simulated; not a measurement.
{"formula": "MgBeSn2As4", "space_group": "I-4", "property": "self-trapping of a carrier as a small polaron", "of": {"carrier": "electron"}, "method": {"name": "r²SCAN+rVV10 supercell at one k-point, searched from several distortions in PBEsol, with the carrier's self-interaction avoided by taking its energy from an orbital of the distorted, neutral cell and its forces from a run with a twentieth of it, and corrected for the cell's size", "program": "VASP 6.6.1, with our DFT code for the permittivities, and pydefect 0.10.1 for the correction", "known_error": "In 34 cases in oxides and halides, of which only three were free holes, it agreed with measurement on whether a carrier traps itself."}, "notes": ["A starting distortion around a single atom was calculated for Sn, and for no other element.", "Only a few of the crystal's bonds and sites were distorted, so a trap elsewhere isn't ruled out.", "The values leave out spin–orbit coupling.", "The remaining notes are on the crystal's structure and ground state.", "With spin–orbit coupling a gap in r²SCAN+rVV10 is usually too narrow, so it needn't be nearer the real one than the gap without."], "caution": "The crystal's structure or ground state is in some doubt; see the notes after the results.", "structure": {"cell": {"a": 5.787, "c": 11.729}, "sites": [["Mg", "2a", 0, 0, 0], ["Be", "2c", 0, 0.5, 0.25], ["Sn", "2b", 0, 0, 0.5], ["Sn", "2d", 0, 0.5, 0.75], ["As", "8g", 0.2217, 0.273, 0.1341]], "relaxed_in": "r²SCAN+rVV10", "starting_structure": "a calculated one from the Open Quantum Materials Database"}, "values": {"trapping_energy_eV": 0.0}, "ground_state": {"method": "r²SCAN+rVV10", "program": "our DFT code", "energy_above_hull_meV_per_atom": 23, "magnetic_order": "none"}, "notes_on_the_results": {"notes": ["The supercell has 48 atoms, and its images lie 10.9 Å apart. In that cell, at one mean-value k-point, away from Γ, VASP relaxed three starting distortions with PBEsol, in which none bound the electron, and then the likeliest of them with r²SCAN+rVV10. In r²SCAN+rVV10, at that k-point, the undistorted cell's lowest empty orbital is 53% on As, 39% on Sn and 7% on Be, counting only what lies within spheres about the atoms, which would miss much of it if it is s-like.", "No self-trapped electron was found. Held on a row of Sn atoms, 7.14 to 8.19 Å apart, that runs right through the supercell and its images, it costs 0.40 eV more than a free electron at the conduction-band bottom, and is on the verge of spreading out. So the trapping energy is given as 0. A large polaron, wider than the cell, isn't ruled out.", "The remaining notes are on the crystal's structure and ground state.", "At its size, the gap in r²SCAN+rVV10 is typically 20 to 40% too narrow, by our tests, and can be under half the real one."]}, "run_times": {"this_property": ["Our DFT code, r²SCAN single point, 2 runs (8 atoms): 7 s (200 k-points) and 8 s (4×4×4 k-mesh) on 4 vCPUs.", "Our DFT code, r²SCAN single point with band energies, 2 runs (8 atoms, 128 k-points): 10 s (bands at 8 k-points) and 16 s (bands at 97 k-points) on 4 vCPUs.", "Our DFT code, r²SCAN DFPT Γ-point phonons, permittivity and Born charges with their ground state (8 atoms, 128 k-points, 9×9×9 k-mesh for the density and further k-points of its own for the field's response): 9.2 min on 4 vCPUs (Intel Xeon Platinum 8259CL).", "pydefect, finite-size charge corrections: 2 s on 4 vCPUs (AMD EPYC)."]}}